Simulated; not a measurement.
{"formula": "ZnGeN2", "space_group": "P2_1/c", "property": "phonon spectrum", "method": {"name": "harmonic phonons by finite displacements in r²SCAN", "program": "The DFT code for the forces and phonopy 4.13 for the interpolation, with our own scripts for the force constants and sums", "known_error": "In our tests of r²SCAN on insulators without moments, the highest optical frequency at Γ, without any longitudinal shift, was typically 1.3% from the measured one (91 crystals) and the entropy at 298 K 1.2% (62), with nine in ten within about 6 and 4%, but one soft polar mode was 30% too low."}, "notes": ["The force constants are from frozen waves at 8 distinct wavevectors, on a superlattice that is at least 10 Å across.", "The LO–TO splitting is from Born charges and ε∞ found by perturbation theory with r²SCAN.", "The optical frequencies at Γ are without the shift of the longitudinal modes.", "The sums over the modes are given whether or not the crystal survives to each temperature, and leave out anharmonicity and thermal expansion.", "An instability between the calculated wavevectors could be missed, as could a weak one to a uniform strain.", "The Debye temperature is that of a Debye spectrum with the same mean frequency, and can lie far from the usual one, which rests on the sound waves.", "The dispersion's lines are in the reciprocal axes of the conventional cell, and run from Γ up to the wave that doubles the primitive cell. A point with * is interpolated, which is least sure for the lowest branches, and can make a real mode imaginary. At ζ = 0 the longitudinal modes have their shift for that direction.", "Wavevectors q are in the reciprocal axes of the conventional cell.", "The remaining notes are on the crystal's structure and ground state.", "The gap in r²SCAN is typically 20 to 30% too narrow, by our tests."], "values": {"has_imaginary_modes": false, "highest_frequency_cm-1": 817, "optical_frequencies_at_gamma_cm-1": [101, 117, 125, 138, 151, 163, 167, 177, 183, 195, 198, 209, 222, 223, 233, 260, 269, 291, 322, 351, 354, 398, 415, 425, 432, 499, 542, 554, 566, 571, 580, 589, 594, 631, 633, 658, 668, 682, 700, 711, 733, 765, 772, 785, 787], "highest_longitudinal_frequency_at_gamma_cm-1": 817, "frequencies_at_zone_boundary_cm-1": {"q = (1/2, 0, 0)": [78, 82, 103, 108, 125, 129, 133, 139, 152, 156, 177, 182, 190, 195, 195, 197, 201, 205, 277, 285, 307, 340, 347, 369, 416, 416, 420, 448, 498, 546, 556, 564, 568, 589, 589, 626, 630, 647, 664, 673, 687, 716, 722, 751, 759, 760, 790, 792], "q = (0, 1/2, 0)": [88, 88, 99, 99, 135, 135, 161, 161, 163, 163, 174, 174, 183, 183, 210, 210, 225, 225, 264, 264, 307, 307, 342, 342, 420, 420, 435, 435, 519, 519, 572, 572, 589, 589, 603, 603, 627, 627, 667, 667, 716, 716, 734, 734, 780, 780, 789, 789], "q = (0, 0, 1/2)": [98, 98, 104, 104, 117, 117, 126, 126, 165, 165, 189, 189, 195, 195, 205, 205, 242, 242, 266, 266, 287, 287, 355, 355, 401, 401, 427, 427, 519, 519, 562, 562, 574, 574, 606, 606, 639, 639, 664, 664, 688, 688, 745, 745, 785, 785, 796, 796], "q = (0, 1/2, 1/2)": [111, 111, 126, 126, 129, 129, 135, 135, 156, 156, 190, 190, 197, 197, 216, 216, 247, 247, 260, 260, 274, 274, 346, 346, 420, 420, 421, 421, 519, 519, 566, 566, 577, 577, 601, 601, 637, 637, 660, 660, 710, 710, 754, 754, 774, 774, 792, 792], "q = (1/2, 1/2, 0)": [117, 117, 122, 122, 128, 128, 133, 133, 144, 144, 176, 176, 188, 188, 214, 214, 226, 226, 252, 252, 323, 323, 349, 349, 410, 410, 448, 448, 524, 524, 570, 570, 575, 575, 608, 608, 633, 633, 673, 673, 714, 714, 722, 722, 772, 772, 795, 795], "q = (1/2, 0, 1/2)": [119, 119, 124, 124, 125, 125, 135, 135, 147, 147, 167, 167, 181, 181, 201, 201, 247, 247, 266, 266, 301, 301, 352, 352, 420, 420, 431, 431, 525, 525, 562, 562, 593, 593, 604, 604, 622, 622, 658, 658, 703, 703, 754, 754, 761, 761, 795, 795], "q = (1/2, 1/2, 1/2)": [119, 119, 129, 129, 134, 134, 141, 141, 161, 161, 161, 161, 190, 190, 205, 205, 256, 256, 269, 269, 283, 283, 347, 347, 414, 414, 440, 440, 523, 523, 559, 559, 587, 587, 608, 608, 616, 616, 683, 683, 700, 700, 755, 755, 758, 758, 796, 796]}, "dispersion_cm-1": {"(ζ, 0, 0)": {"ζ = 0": [0, 0, 0, 101, 117, 126, 138, 151, 163, 167, 177, 183, 196, 198, 209, 222, 223, 244, 260, 275, 291, 322, 351, 354, 398, 415, 432, 445, 499, 543, 554, 566, 580, 589, 594, 623, 633, 658, 668, 668, 682, 711, 725, 753, 765, 772, 785, 787], "ζ = 1/4*": [51, 51, 100, 107, 111, 132, 138, 139, 148, 159, 169, 179, 188, 201, 208, 208, 209, 239, 270, 277, 299, 332, 351, 360, 408, 414, 425, 447, 499, 545, 556, 564, 575, 589, 591, 624, 631, 652, 666, 670, 685, 713, 724, 752, 759, 769, 788, 790], "ζ = 1/2": [78, 82, 103, 108, 125, 129, 133, 139, 152, 156, 177, 182, 190, 195, 195, 197, 201, 205, 277, 285, 307, 340, 347, 369, 416, 416, 420, 448, 498, 546, 556, 564, 568, 589, 589, 626, 630, 647, 664, 673, 687, 716, 722, 751, 759, 760, 790, 792]}, "(0, ζ, 0)": {"ζ = 0": [0, 0, 0, 101, 117, 125, 138, 154, 163, 168, 177, 183, 195, 198, 209, 222, 223, 233, 265, 269, 291, 323, 351, 354, 398, 415, 425, 445, 499, 542, 554, 571, 580, 589, 593, 605, 631, 647, 658, 682, 700, 711, 733, 741, 772, 785, 787, 787], "ζ = 1/4*": [47, 51, 88, 104, 126, 136, 144, 146, 150, 172, 179, 182, 184, 208, 211, 218, 222, 224, 263, 265, 297, 318, 346, 349, 405, 422, 426, 443, 505, 534, 563, 572, 582, 592, 597, 604, 627, 641, 660, 675, 710, 713, 731, 740, 775, 783, 788, 789], "ζ = 1/2": [88, 88, 99, 99, 135, 135, 161, 161, 163, 163, 174, 174, 183, 183, 210, 210, 225, 225, 264, 264, 307, 307, 342, 342, 420, 420, 435, 435, 519, 519, 572, 572, 589, 589, 603, 603, 627, 627, 667, 667, 716, 716, 734, 734, 780, 780, 789, 789]}, "(0, 0, ζ)": {"ζ = 0": [0, 0, 0, 101, 117, 126, 138, 151, 163, 167, 177, 183, 197, 198, 209, 222, 223, 233, 260, 269, 291, 322, 351, 354, 398, 415, 430, 432, 499, 554, 560, 566, 580, 589, 594, 608, 633, 641, 658, 668, 682, 703, 711, 765, 772, 785, 787, 817], "ζ = 1/4*": [55, 57, 108, 114, 117, 121, 136, 141, 149, 164, 175, 180, 184, 197, 208, 223, 226, 240, 268, 277, 285, 308, 348, 357, 399, 409, 427, 432, 504, 543, 562, 562, 576, 581, 600, 608, 635, 641, 659, 668, 684, 694, 726, 759, 781, 785, 786, 811], "ζ = 1/2": [98, 98, 104, 104, 117, 117, 126, 126, 165, 165, 189, 189, 195, 195, 205, 205, 242, 242, 266, 266, 287, 287, 355, 355, 401, 401, 427, 427, 519, 519, 562, 562, 574, 574, 606, 606, 639, 639, 664, 664, 688, 688, 745, 745, 785, 785, 796, 796]}}, "density_of_states": {"bin_width_cm-1": 50, "percent_of_modes": [0, 2, 15, 12, 8, 6, 5, 2, 8, 0, 4, 9, 7, 6, 6, 9, 0]}, "mean_frequency_cm-1": 408, "mean_frequency_by_element_cm-1": {"Zn": 185, "Ge": 277, "N": 584}, "debye_temperature_of_the_mean_frequency_K": 782, "widest_gap_cm-1": 45, "branch_groups": [{"branches": 24, "range_cm-1": [0, 369], "kinetic_energy_percent": {"Zn": 48, "Ge": 43}}, {"branches": 4, "range_cm-1": [398, 453], "kinetic_energy_percent": {"N": 89}}, {"branches": 20, "range_cm-1": [498, 817], "kinetic_energy_percent": {"N": 92}}], "zero_point_energy_meV_per_atom": 75.8, "vibrational_free_energy_meV_per_atom": {"50 K": 76, "100 K": 74, "200 K": 66, "298 K": 52, "600 K": -27, "1000 K": -186}, "vibrational_entropy_J_per_K_mol_atoms": {"50 K": 0.9, "100 K": 4.2, "200 K": 11.3, "298 K": 17.6, "600 K": 31.9, "1000 K": 43.8}, "isochoric_heat_capacity_J_per_K_mol_atoms": {"50 K": 2.5, "100 K": 7.2, "200 K": 13.7, "298 K": 17.8, "600 K": 22.6, "1000 K": 24.0}, "isochoric_specific_heat_at_298_K_J_per_g_K": 0.428, "mean_on_site_force_constant_N_per_m": {"Zn": 166, "Ge": 440, "N": 304}, "rms_displacement_along_one_axis_at_298_K_Å": {"Zn": 0.074, "Ge": 0.058, "N": 0.067}, "rms_displacement_along_one_axis_at_0_K_Å": {"Zn": 0.041, "Ge": 0.034, "N": 0.05}, "rms_displacement_by_axis_at_298_K_Å": {"Zn": {"a": 0.075, "b": 0.074, "c": 0.072}, "Ge": {"a": 0.06, "b": 0.058, "c": 0.055}, "N": {"a": 0.069, "b": 0.067, "c": 0.066}}}, "measured": ["Measured on ZnGeN2 (Pna21): highest zone-centre phonon 785.9 cm⁻¹ (single crystal, polarized micro-Raman)."], "structure": {"cell": {"a": 5.477, "b": 6.381, "c": 5.47, "beta": 91.22}, "sites": [["Zn", "4e", 0.1751, 0.1325, 0.4063], ["Ge", "4e", 0.3327, 0.6373, 0.4156], ["N", "4e", 0.2038, 0.6468, 0.101], ["N", "4e", 0.3206, 0.1218, 0.0766]], "relaxed_in": "r²SCAN", "starting_structure": "a calculated one from the Alexandria database"}, "ground_state": {"method": "r²SCAN", "program": "dft", "energy_above_hull_meV_per_atom": 81, "magnetic_order": "none"}, "notes_on_the_results": {"notes": ["The zone's boundary is listed only where a wave doubles the cell. The softest mode there has 45% of its kinetic energy on Ge, 40% on Zn and 15% on N, and moves the atoms mostly along b.", "The remaining notes are on the crystal's structure and ground state.", "The crystal lies 81 meV per atom above another structure of this formula, a measured one (COD 1528213) in space group Pna2_1."]}, "run_times": {"this_property": ["r²SCAN single point (16 atoms, 128 k-points): 18 s on 4 vCPUs (AMD EPYC).", "r²SCAN single point, 108 runs: from 7 s (16 atoms, 128 k-points) to 34 s (32 atoms, 64 k-points) on 16 vCPUs, summing to 32 min.", "r²SCAN DFPT permittivity and Born charges with their ground state (16 atoms, 90 k-points, further k-points of its own for the field's response): 48 s on 16 vCPUs (AMD EPYC).", "phonopy, phonon spectrum and thermal properties from given force constants (16 atoms): 3 s on 4 vCPUs (AMD EPYC).", "phonopy, phonon density of states from given force constants (16 atoms): 2 s on 4 vCPUs (AMD EPYC).", "phonopy, phonon dispersion from given force constants (16 atoms): 1 s on 4 vCPUs (AMD EPYC).", "Together these used 8.9 vCPU-hours."]}}